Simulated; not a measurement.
{"material": "amorphous SiO₂/largely crystalline HfO₂ with an oxide layer of 75% Ca and 25% La", "family": "dipole layers between amorphous silica and largely crystalline hafnia", "design": {"dopant": "La", "codopant": "Ca", "share": 75}, "added_cations_1e14_per_cm2": {"Ca": 5.44, "La": 1.81}, "method": "Learned potentials made this structure. NEP89 quenched the two films, and PET-MAD relaxed them, and then, with every mass set to 25 u, melted the middle of the stack at 5000 K, held it at 3200 K for 4.5 ps, cooled it to 1400 K in 9 ps and then to 100 K, and relaxed it. r²SCAN at 500 eV (PAW, Γ point, dipole correction) then relaxed it for up to 12 steps, towards 0.12 eV/Å. Atoms tagged 0 stayed where the potentials put them, and those tagged 2 moved as one body. The undoped stacks' and crystalline oxides' values were calculated beforehand in the DFT code, with the same PAW files. A threshold shift is the vacuum step of a blank, which is the same stack with a layer of HfO₂, less this stack's.", "check_against_measurements": "This method missed its check: for six elements, differences between mean shifts were 0.32 V off, where 0.25 was allowed and predicting no change gives 0.44. That supports a large change's direction, and not its size. The other quantities are unchecked. No measured shift was compared for Ca.", "limits": "There is no silicon channel, gate metal or fixed charge, and the layer was put at the interface by hand. The potentials have no explicit long-range electrostatics. PET-MAD's energies favour large dipoles more than r²SCAN's do, so it probably exaggerates differences between layers. The slab's free faces can set its gap. The melt's height is fixed by an assumed volume for each oxide, which the added thickness mostly repeats.", "note": "This is one small glass. Its step scatters from glass to glass by 0.6 to 1.2 V, depending on the layer, so only the mean of many is a prediction. A state's shares are as the DFT code divides it among the atoms, and another division would give other shares.", "zero_of_the_shifts": "The blank only adds HfO₂ to HfO₂, which should shift nothing, yet its vacuum step lies 0.26 ± 0.05 V from that of the stack with no layer, for an unknown cause. So the zero of these shifts is unsure by about that much, and those from the blank were mostly more negative than the measured ones.", "threshold_shift_of_all_cells_V": {"mean": -0.811, "standard_error": 0.077, "cells": 128, "mean_from_the_stack_with_no_layer": -0.547}, "r2SCAN": {"vacuum_step_hafnia_less_silica_eV": -2.047, "slab_gap_eV": 3.641, "highest_filled_state_shares": {"Si": 0.03, "O": 0.94, "Hf": 0.01, "Ca": 0.01, "La": 0.0}, "lowest_empty_state_shares": {"Si": 0.0, "O": 0.39, "Hf": 0.61, "Ca": 0.0, "La": 0.0}, "threshold_shift_V": -0.258, "largest_force_left_eV_per_angstrom": 0.282, "dopants": {"Ca": {"effective_coordination_number": 5.14, "oxygen_bond_angstrom": 2.355, "share_of_its_oxygens_on_Si": 0.56, "share_of_its_oxygens_on_Hf": 0.52}, "La": {"effective_coordination_number": 5.62, "oxygen_bond_angstrom": 2.418, "share_of_its_oxygens_on_Si": 0.73, "share_of_its_oxygens_on_Hf": 0.36}}, "Si_O_Si_bridges": 41, "oxygens_on_one_Si": 14, "O_O_bonds": 0}, "structure_from_the_learned_potentials": {"cell_angstrom": [10.5, 10.5, 29.0], "elements": "Si O Si Si Si O O Si O O Si O O O O O Si O Si O O O O Si O Si Si O O O O Si O O O Si Si Si O O O Si Si Si Si O Si O O O O O O Si O O Si O O O O O O O O O Si O O Si O O Hf Hf O O O O Hf O Hf O O O O O O O Hf O O O O Hf Hf O O O Hf Hf O O Hf Hf O O O Hf O O O O O O O Hf Hf O Hf O O O O O O O O Hf O Hf O Hf Hf O O Hf O Hf O Hf O Hf Hf O Ca O O O La O Ca O O Ca O Ca Ca La O O Ca", "tags": "00010100000110000111010101100011010000111011011010101100001101001110101121222121112211121121222212212221221122112221221111221112121121122122111111111111111111111", "positions_angstrom": [[4.517, 4.554, 6.24], [3.075, 4.313, 6.933], [4.161, 9.939, 6.257], [5.212, 6.8, 13.665], [8.043, 7.101, 6.322], [4.32, 0.666, 10.271], [4.951, 3.144, 5.583], [3.866, 0.668, 8.737], [1.1, 3.578, 8.6], [8.564, 9.489, 8.688], [5.426, 1.963, 6.6], [9.645, 3.276, 10.512], [0.662, 10.157, 13.183], [9.339, 2.092, 8.328], [1.422, 2.11, 6.492], [8.844, 5.83, 5.726], [1.598, 0.598, 7.073], [0.548, 7.897, 11.526], [3.265, 0.605, 11.508], [7.398, 10.37, 11.095], [9.036, 8.365, 6.384], [4.517, 3.229, 13.087], [6.899, 2.22, 7.166], [5.767, 5.066, 16.068], [2.257, 0.732, 8.551], [5.685, 5.062, 11.018], [8.564, 9.64, 10.32], [7.51, 6.721, 7.82], [4.508, 1.939, 7.954], [8.569, 0.456, 6.431], [2.576, 2.103, 11.577], [9.634, 7.081, 11.666], [5.689, 4.797, 7.346], [2.036, 4.256, 12.772], [2.621, 10.382, 6.037], [6.006, 6.187, 8.119], [9.541, 4.578, 6.441], [8.461, 1.982, 6.946], [4.235, 4.275, 10.91], [5.786, 6.004, 9.703], [8.53, 8.102, 11.023], [9.264, 9.726, 7.221], [4.441, 2.726, 14.661], [3.283, 3.55, 12.058], [1.624, 3.633, 7.047], [2.199, 9.921, 11.162], [0.694, 9.552, 11.684], [5.227, 0.574, 5.785], [5.73, 5.976, 12.356], [0.638, 4.596, 6.182], [2.058, 2.63, 17.983], [5.017, 7.252, 7.398], [10.058, 10.222, 10.741], [10.065, 7.084, 14.73], [9.304, 4.631, 8.075], [4.519, 5.859, 5.248], [5.155, 7.275, 5.771], [0.322, 10.137, 7.265], [1.13, 7.481, 14.496], [4.061, 0.275, 12.836], [6.736, 7.377, 5.387], [9.33, 5.611, 11.11], [4.384, 8.617, 5.35], [4.37, 9.854, 7.896], [5.49, 8.362, 13.509], [7.054, 4.131, 11.09], [8.668, 4.151, 11.512], [8.979, 3.137, 5.925], [9.296, 6.917, 13.239], [10.008, 3.449, 8.96], [5.816, 1.953, 14.793], [7.086, 4.188, 16.215], [3.708, 2.952, 22.231], [1.77, 1.552, 19.647], [8.951, 1.541, 21.746], [3.71, 1.58, 23.706], [1.96, 4.07, 21.929], [10.467, 0.354, 19.331], [0.209, 2.955, 22.227], [2.332, 10.367, 18.721], [1.973, 6.505, 19.553], [5.392, 5.403, 17.651], [5.456, 1.541, 21.745], [3.705, 6.839, 23.677], [3.683, 2.474, 20.02], [0.253, 5.545, 19.499], [7.994, 10.464, 16.93], [1.963, 9.326, 21.917], [5.467, 6.679, 19.563], [0.182, 2.746, 20.138], [7.208, 4.4, 23.75], [8.805, 2.794, 17.994], [3.704, 4.397, 23.752], [0.211, 8.21, 22.198], [5.456, 5.548, 23.315], [8.956, 4.067, 21.935], [9.088, 8.301, 15.191], [3.714, 9.636, 23.736], [8.961, 0.285, 23.323], [0.423, 9.143, 18.377], [5.456, 4.068, 21.939], [0.21, 4.4, 23.744], [7.211, 8.206, 22.202], [3.749, 9.064, 18.011], [0.207, 6.84, 23.669], [5.454, 6.795, 21.723], [3.771, 7.95, 19.998], [8.967, 6.664, 19.55], [5.465, 9.324, 21.92], [1.96, 6.799, 21.719], [2.93, 2.273, 14.928], [7.077, 5.479, 19.836], [7.205, 1.582, 23.707], [0.212, 9.637, 23.736], [0.21, 1.581, 23.696], [8.966, 1.651, 19.613], [3.712, 8.207, 22.199], [7.205, 6.84, 23.678], [7.286, 4.118, 18.31], [2.298, 5.196, 17.454], [8.034, 0.316, 13.98], [0.469, 9.799, 16.536], [8.952, 6.796, 21.72], [7.215, 9.637, 23.741], [7.217, 2.815, 20.096], [5.172, 10.454, 18.519], [8.666, 5.536, 17.948], [1.96, 5.548, 23.308], [9.007, 8.325, 18.308], [7.205, 2.954, 22.232], [0.323, 7.965, 20.113], [5.597, 1.53, 19.627], [8.958, 5.548, 23.31], [5.476, 2.876, 18.157], [7.124, 8.008, 20.049], [5.463, 0.286, 23.324], [1.964, 1.543, 21.744], [9.305, 10.334, 15.463], [8.96, 9.325, 21.918], [1.963, 0.286, 23.321], [3.416, 9.632, 16.169], [7.142, 9.338, 18.34], [3.668, 3.953, 18.241], [3.636, 6.646, 13.946], [6.246, 1.058, 12.64], [1.993, 7.836, 18.036], [5.569, 7.999, 17.952], [10.238, 5.64, 15.467], [2.072, 5.291, 14.935], [4.451, 4.151, 15.638], [7.638, 8.752, 13.211], [10.232, 1.677, 15.231], [3.736, 5.32, 19.71], [1.838, 1.035, 16.323], [7.396, 0.321, 19.673], [0.403, 2.152, 13.085], [8.036, 2.611, 14.962], [2.968, 8.985, 14.079], [8.87, 3.457, 12.938], [5.998, 6.234, 14.994], [0.041, 4.364, 17.585]]}, "structure_after_r2SCAN": {"cell_angstrom": [10.5, 10.5, 29.0], "elements": "Si O Si Si Si O O Si O O Si O O O O O Si O Si O O O O Si O Si Si O O O O Si O O O Si Si Si O O O Si Si Si Si O Si O O O O O O Si O O Si O O O O O O O O O Si O O Si O O Hf Hf O O O O Hf O Hf O O O O O O O Hf O O O O Hf Hf O O O Hf Hf O O Hf Hf O O O Hf O O O O O O O Hf Hf O Hf O O O O O O O O Hf O Hf O Hf Hf O O Hf O Hf O Hf O Hf Hf O Ca O O O La O Ca O O Ca O Ca Ca La O O Ca", "tags": "00010100000110000111010101100011010000111011011010101100001101001110101121222121112211121121222212212221221122112221221111221112121121122122111111111111111111111", "positions_angstrom": [[4.517, 4.554, 6.24], [3.075, 4.313, 6.933], [4.161, 9.939, 6.257], [5.341, 7.296, 13.473], [8.043, 7.101, 6.322], [4.285, 0.674, 10.284], [4.951, 3.144, 5.583], [3.866, 0.668, 8.737], [1.1, 3.578, 8.6], [8.564, 9.489, 8.688], [5.426, 1.963, 6.6], [9.632, 3.44, 10.528], [0.541, 10.111, 13.209], [9.339, 2.092, 8.328], [1.422, 2.11, 6.492], [8.844, 5.83, 5.726], [1.598, 0.598, 7.073], [0.51, 8.051, 11.366], [3.205, 0.802, 11.481], [7.287, 10.685, 10.824], [9.036, 8.365, 6.384], [4.641, 3.477, 12.906], [6.899, 2.22, 7.166], [6.291, 5.689, 15.766], [2.257, 0.732, 8.551], [5.673, 5.26, 10.988], [8.48, 9.825, 10.306], [7.51, 6.721, 7.82], [4.508, 1.939, 7.954], [8.569, 0.456, 6.431], [2.615, 2.344, 11.436], [9.61, 7.266, 11.634], [5.689, 4.797, 7.346], [2.134, 4.491, 12.646], [2.621, 10.382, 6.037], [6.006, 6.187, 8.119], [9.541, 4.578, 6.441], [8.461, 1.982, 6.946], [4.234, 4.496, 10.757], [5.81, 6.185, 9.691], [8.464, 8.363, 11.219], [9.264, 9.726, 7.221], [4.819, 3.235, 14.512], [3.364, 3.754, 11.925], [1.624, 3.633, 7.047], [2.082, 10.171, 11.185], [0.602, 9.686, 11.641], [5.227, 0.574, 5.785], [5.624, 6.238, 12.279], [0.638, 4.596, 6.182], [2.608, 3.316, 17.756], [5.017, 7.252, 7.398], [9.978, 10.415, 10.743], [10.344, 7.196, 14.669], [9.304, 4.631, 8.075], [4.519, 5.859, 5.248], [5.155, 7.275, 5.771], [0.322, 10.137, 7.265], [1.355, 7.612, 14.29], [3.868, 0.568, 12.896], [6.736, 7.377, 5.387], [9.25, 5.84, 11.002], [4.384, 8.617, 5.35], [4.37, 9.854, 7.896], [5.639, 8.834, 13.173], [7.034, 4.347, 11.095], [8.626, 4.39, 11.477], [8.979, 3.137, 5.925], [9.476, 6.983, 13.24], [10.008, 3.449, 8.96], [6.086, 2.308, 14.656], [7.614, 4.817, 15.934], [4.282, 3.71, 21.975], [2.333, 2.241, 19.388], [9.525, 2.3, 21.49], [4.284, 2.338, 23.449], [2.535, 4.828, 21.673], [11.023, 1.176, 18.738], [0.783, 3.714, 21.97], [2.864, 11.03, 18.518], [2.569, 7.212, 19.285], [5.9, 6.067, 17.339], [6.031, 2.3, 21.489], [4.28, 7.598, 23.42], [4.248, 3.209, 19.768], [0.8, 6.325, 19.383], [8.542, 11.049, 16.567], [2.537, 10.085, 21.661], [6.028, 7.423, 19.317], [0.746, 3.463, 19.868], [7.783, 5.159, 23.494], [9.309, 3.462, 17.71], [4.279, 5.156, 23.495], [0.786, 8.968, 21.941], [6.031, 6.306, 23.059], [9.531, 4.825, 21.678], [9.473, 8.439, 15.248], [4.288, 10.394, 23.479], [9.536, 1.044, 23.067], [0.986, 9.812, 18.071], [6.03, 4.826, 21.683], [0.785, 5.159, 23.488], [7.785, 8.965, 21.945], [4.321, 9.794, 17.765], [0.782, 7.598, 23.413], [6.028, 7.553, 21.467], [4.33, 8.677, 19.745], [9.513, 7.404, 19.317], [6.04, 10.083, 21.664], [2.535, 7.558, 21.463], [3.31, 3.04, 15.01], [7.604, 6.206, 19.566], [7.78, 2.34, 23.45], [0.787, 10.396, 23.479], [0.785, 2.339, 23.44], [9.53, 2.368, 19.346], [4.287, 8.966, 21.943], [7.78, 7.599, 23.422], [7.841, 4.849, 18.032], [2.803, 5.891, 17.439], [8.232, 0.286, 13.834], [1.081, 10.183, 16.108], [9.527, 7.555, 21.464], [7.789, 10.395, 23.484], [7.794, 3.564, 19.837], [5.738, 11.159, 18.329], [9.269, 6.215, 17.758], [2.534, 6.306, 23.052], [9.565, 9.041, 18.084], [7.78, 3.712, 21.976], [0.916, 8.769, 19.844], [6.189, 2.246, 19.385], [9.532, 6.306, 23.054], [6.039, 3.561, 17.91], [7.684, 8.752, 19.803], [6.038, 1.044, 23.068], [2.538, 2.302, 21.488], [9.834, 10.595, 14.985], [9.535, 10.083, 21.662], [2.538, 1.044, 23.065], [3.917, 10.409, 15.984], [7.708, 10.055, 18.042], [4.241, 4.647, 18.09], [3.879, 7.146, 14.103], [6.238, 0.696, 12.735], [2.584, 8.531, 17.756], [6.138, 8.704, 17.672], [10.647, 5.774, 15.405], [2.424, 5.507, 14.792], [5.024, 4.754, 15.29], [7.841, 8.605, 13.634], [10.573, 1.974, 14.816], [4.358, 6.037, 19.526], [2.148, 1.676, 16.144], [7.986, 1.056, 19.366], [0.423, 2.736, 12.706], [8.286, 2.788, 15.026], [2.898, 9.347, 14.248], [8.939, 3.822, 12.931], [6.452, 6.89, 14.681], [0.622, 4.955, 17.623]]}, "run_times": ["melt and quench of 2 cells with the learned potential PET-MAD, 64 runs (161 atoms): 1,942 to 5,912 s each on 4 vCPUs (AMD EPYC, Intel Xeon).", "r²SCAN relaxation, 128 runs (161 atoms): 113 to 760 s each on 16 vCPUs (AMD EPYC, Intel Xeon).", "HSE06 single point, 4 runs (161 atoms): 579 to 783 s each on 16 vCPUs (AMD EPYC, Intel Xeon)."]}